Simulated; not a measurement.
{"formula": "MgCdO2", "space_group": "R3m", "property": "refractive index and optical absorption", "method": {"name": "r²SCAN by independent particles, moved to HSE06's gap, without excitons, local fields, phonons or spin–orbit coupling", "program": "dft", "known_error": "In our tests on 54 crystals with direct gaps over 1.2 eV, it missed the refractive index measured below the gap by 3% on average, while Abbe numbers were about a quarter too high, and absorption near the edge was often only half the measured."}, "notes": ["The onsets share the error of HSE06's gap. In our tests on 31 oxides and halides of Zn, Cd, Ga, In, Ge, Sn or Sb, HSE06's gap was nearly always narrower than the measured one, by 0.55 eV on average.", "The remaining notes are on the crystal's structure and ground state.", "The gap of an oxide of Zn, Cd, In or tetravalent Sn in r²SCAN is often half the real one."], "caution": "The crystal's structure or ground state is in some doubt; see the notes after the results.", "structure": {"cell": {"a": 3.37, "c": 17.02}, "sites": [["Mg", "3a", 0, 0, 0], ["Cd", "3a", 0, 0, 0.4965], ["O", "3a", 0, 0, 0.3676], ["O", "3a", 0, 0, 0.8858]], "relaxed_in": "r²SCAN", "starting_structure": "a calculated one from the Alexandria database"}, "values": {"refractive_index_at_long_wavelengths": 1.91, "electronic_permittivity": 3.65, "refractive_index_at_589_nm": 2.08, "refractive_index_at_589_nm_by_polarisation": {"across c": 2.1, "along c": 2.06}, "birefringence_at_long_wavelengths": 0.044, "birefringence_at_589_nm": 0.041, "abbe_number": null, "onset_of_direct_absorption_at_1_per_μm_eV": 2.19, "onset_above_band_gap_eV": 0.02, "onset_of_direct_absorption_at_10_per_μm_eV": 3.25, "direct_absorption_at_589_nm_per_μm": 0, "efficiency_of_an_ideal_solar_cell_0.5_μm_thick_by_direct_absorption_percent": 18.3}, "ground_state": {"method": "r²SCAN", "program": "dft", "energy_above_hull_meV_per_atom": 153, "magnetic_order": "none"}, "notes_on_the_results": {"notes": ["Every transition is moved up by 0.96 eV, which makes the least direct gap 2.17 eV, as in HSE06. That is also its band gap.", "The transition across r²SCAN's least direct gap, at Γ, is allowed: its Kane energy 2|p|²/m is 2.08 eV, as a mean over polarisations (3.1 across c and 0.00 along c). That is summed over the 2 transitions within about 0.03 eV of the lowest.", "Some polarisation reaches 1 per μm at 2.18 eV, and at 2.61 eV all of them do, a spread of 0.44 eV. By axis, it is first reached at 2.18 eV across c and 2.61 eV along c.", "The mean index rises by 0.0747 from 656 to 486 nm, for an Abbe number of 14.6, which doesn't count, since the crystal absorbs at or near those wavelengths.", "Sunlight (AM1.5G) offers 11.1 mA/cm² above the band gap of 2.17 eV, of which a film 500 nm thick on a mirror, with no reflection at its front, absorbs 10.6. With only the radiative loss of a perfect absorber with that gap, a film's efficiency would be 18.3%.", "The remaining notes are on the crystal's structure and ground state.", "Another structure of this formula, one from OQMD in space group R-3m, lies 95 meV per atom below the crystal."]}, "run_times": {"this_property": ["HSE06 single point (4 atoms, 256 k-points): 7 s on 16 vCPUs (AMD EPYC).", "r²SCAN single point with independent-particle optics (4 atoms, 338 k-points, 169-point k-mesh for the optics, 34 bands, k·p interpolation between the k-points): 22 s on 4 vCPUs (AMD EPYC).", "r²SCAN single point with independent-particle optics (4 atoms, 338 k-points, 1 k-point for the optics, 6 empty bands): 7 s on 4 vCPUs (AMD EPYC).", "Together these used 3.8 vCPU-minutes."]}}